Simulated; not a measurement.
{"property": "binding of a point defect to a dislocation", "host": "SiC", "host_structure": "4H", "dislocation": "basal 90° Shockley partial", "burgers_vector": "1/3⟨1-100⟩, 1.78 Å long", "line": "⟨11-20⟩", "glide_plane": "(0001)", "core": "C core", "form": "glide set, with the double-period reconstruction", "defect": "Sc in place of Si", "series": ["Substitutes for Si, and its vacancy, at the basal 90° Shockley partial (C core; double period) in 4H-SiC, by defect", "Sc in place of Si at the dislocations of 4H-SiC, by dislocation"], "definition": "The defect's energy in the perfect crystal less that at its best place found at the core, each over the same cell without it, so that a positive value means attraction. The defect is defined by the atoms added and removed, and may take any shape. The main value has the Fermi level at the middle of each method's own gap, and on each side the charge that HSE06 makes stable there, among those found. The cores' own bands keep their filling.", "cell": "A periodic cell of 896 atoms, 12.3 Å long along the line, has two straight dislocations of opposite sign, joined by a ribbon of single Shockley stacking fault. Each lies 19 Å from the nearest other, and the cell was strained to cancel its mean stress, except along the line. The two cores are chemically unlike. One dislocation takes the defect.", "method": "Plane-wave PAW DFT in our DFT code, at 0 K, with no vibrations or spin–orbit coupling. Every run has a cutoff of 330 eV (the middle of its fade, and below the program's default for many elements) and Gaussian smearing of 0.01 eV. r²SCAN relaxed the structures, at its own lattice. The values in HSE06 and a dielectric-dependent r²SCAN hybrid (15.1% exact exchange, which is 1/ε∞ in r²SCAN) are single points on those. Each supercell's energy follows our DFT code's search for lower electronic states, magnetic ones included. The reference is a perfect supercell of 896 atoms with the same length along the line. Forces are under 0.02 eV/Å, at the k-point (¼, ¼, ¼). Charged cells have Kumagai and Oba's correction, with r²SCAN's static permittivity (a mean of 10.0), and the two cells are aligned by the potential at the atoms farthest from the cores. A charge counts only where our own test finds its carriers bound to the defect, and not spread through the cell or along a core. A carrier that only a hybrid's own relaxation would trap is missed.", "search": "At the core the learned potential PET-MAD made 64 relaxations, from unlike sites and from random leaps. At each charge of the main search another learned potential relaxed 44 starts. DFT relaxed 17 structures: the lowest of those and some sites picked for their strain or bonding, and at other charges its own lowest and some with a bond opened. The perfect crystal was searched likewise, with 6 in DFT.", "known_errors": "This kind of calculation missed its small check against measurements. In Si, r²SCAN binds neutral O 44% and neutral B 90% more strongly than measured, and neutral Au 53% more weakly, though measurements average over sites. A weaker check of sites, mostly against images of nitride alloys, passed with 9 of 10: in eight cases in GaN, AlN and diamond (four from one experiment) r²SCAN puts the solute on the observed side of the core, as its size alone would, and in GaN it picks the dislocation that gathers more Al, but not the one that gathers more Mg. Binding energies in other hosts, and the charge levels, are unchecked. In 15 repeats, a cell with 1.8 times the atoms changed r²SCAN's binding by 0.025 eV (3%) on average, and by up to 0.08 eV (20%) for a charged dopant in GaAs. In 5, a longer line changed it by 0.016 eV (1%) on average. In 29 random cases, two searches from different seeds, one twice as wide and neither with exchanges of atoms, gave main values within 0.05 eV in 25. For a vacancy and an interstitial in SiC they differed by 0.6 and 0.7 eV (19 and 66%). In 6 cases the energy at some charge differed by over 0.1 eV, so the other charges and the levels are less sure. On 67 bindings in 14 semiconductors, r²SCAN in VASP differed by 0.024 eV (2%) on average, and at most by 0.18 eV (43%), for Cu in InP. That leaves out five in which VASP ended in another spin state, and those in which it gave no value. In 58 tests of r²SCAN, PBEsol and RPBE on small cells, these settings gave forces within 0.5% of those at 600 eV with the default cores.", "charge": {"at_the_core": -1, "in_the_perfect_crystal": -1}, "binding_energy_eV": {"r²SCAN": 1.21, "HSE06": 1.21, "dielectric-dependent r²SCAN hybrid": 1.25}, "by_charge": {"+3": {"r²SCAN at the core": "leaves holes in a band", "r²SCAN in the perfect crystal": "not calculated"}, "+1": {"r²SCAN at the core": "4 C at 2.02–2.32 Å, 0.0 μB, but not stable while the clean core is neutral, so the core itself may hold these carriers", "r²SCAN in the perfect crystal": "leaves holes in a band"}, "0": {"r²SCAN at the core": "4 C at 2.04–2.34 Å, 1.0 μB", "r²SCAN in the perfect crystal": "4 C at 2.10–2.15 Å, 1.0 μB", "binding_eV": {"r²SCAN": 1.82, "HSE06": 2.0}}, "−1": {"r²SCAN at the core": "4 C at 2.13–2.21 Å, 0.0 μB", "r²SCAN in the perfect crystal": "4 C at 2.11–2.14 Å, 0.0 μB", "binding_eV": {"r²SCAN": 1.21, "HSE06": 1.21}}}, "charge_levels": {"about": "Transitions between the charges that count, in eV above the perfect crystal's valence edge, so with no shallow, hydrogen-like ones. HSE06 has only the charges that r²SCAN makes stable in or near its gap, at the core or in the crystal. The core's are given only within the window in which the clean core stays neutral, as judged by the clean array's bands and by opening a bond to trap two carriers.", "r²SCAN": {"crystal's_gap": 2.61, "in_the_perfect_crystal": {"0/−1": 0.23}, "window": [0.48, 2.4], "at_the_core": {"0/−1": 0.85}, "binding_eV_with_the_Fermi_level_at_the_window's_ends": [1.57, 1.21]}, "HSE06": {"crystal's_gap": 3.14, "in_the_perfect_crystal": {"0/−1": 0.38}, "window": [0.49, 2.91], "at_the_core": {"0/−1": 1.17}, "binding_eV_with_the_Fermi_level_at_the_window's_ends": [1.88, 1.21]}}, "structures_in_r²SCAN": {"about": "Of the main states. Atoms are given in Å from the guest, with z along the line, and at the core y normal to (0001). The crystal's nearest neighbours are 1.89 Å apart. A Löwdin charge depends on its basis, and suits only a comparison of the two places.", "clean_core": {"period_ang": 6.16, "in_6.16_ang_of_line": {"rings_of_3_4_5_or_7_atoms": {"5": 4, "7": 8}, "atoms_without_their_four_usual_neighbours": {"C bonded to 1 C and 3 Si": 4}}, "shortest_and_longest_bonds_ang": {"Si–C": [1.82, 2.0], "C–C": [1.68, 1.69]}, "least_and_greatest_bond_angle_deg": [92, 136]}, "at_the_core": {"ang_from_the_core's_middle": 3.5, "side": "away from the extra half-plane (stretched)", "clean_site's_Voronoi_volume_percent_over_the_crystal's": 6.5, "clean_site's_neighbours": {"C": 4}, "electron's_potential_energy_at_the_clean_site_over_the_far_atoms'_eV": -0.34, "nearest_atoms": "4 C at 2.13–2.21 Å", "ang_off_its_site": 0.14, "host_atoms_that_moved_over_0.3_bonds": 0, "Lowdin_charge_e": 1.12, "moment_added_to_the_cell_muB": 0.0, "charge_correction_eV": 0.06, "atoms": ["Sc 0.00 0.00 0.00", "C 1.17 -0.50 -1.71", "C 1.23 -0.51 1.68", "C -2.10 -0.57 -0.16", "C 0.05 2.20 -0.04", "Si 1.24 -2.34 -1.50", "Si 0.18 0.18 3.04", "Si -2.72 0.13 1.43", "C 0.41 -3.07 0.20", "Si 0.16 0.18 -3.14", "Si 1.41 -2.34 1.62", "Si -0.85 2.73 1.48", "Si -2.75 0.13 -1.69", "Si -0.85 2.72 -1.58", "Si 2.86 0.21 -1.58", "Si 2.90 0.22 1.54", "Si 1.83 2.74 -0.03", "C -1.63 -0.48 2.89", "Si -2.35 -2.37 -0.35"]}, "in_the_perfect_crystal": {"nearest_atoms": "4 C at 2.11–2.14 Å", "ang_off_its_site": 0.08, "host_atoms_that_moved_over_0.3_bonds": 0, "Lowdin_charge_e": 1.06, "moment_added_to_the_cell_muB": 0.0, "charge_correction_eV": 0.06, "atoms": ["Sc 0.00 0.00 0.00", "C 1.02 -0.63 1.74", "C 1.02 -0.63 -1.74", "C -2.02 -0.63 0.00", "C 0.01 2.14 0.00", "C 0.00 -3.03 0.00", "Si -1.82 -2.45 0.00", "Si 0.92 -2.45 1.58", "Si 0.92 -2.44 -1.58", "Si 0.02 0.07 3.10", "Si 0.02 0.07 -3.10", "Si -2.70 0.07 1.54", "Si -2.70 0.07 -1.54", "Si 2.70 0.07 1.57", "Si 2.70 0.07 -1.57", "Si -0.88 2.62 1.53", "Si -0.88 2.62 -1.53", "Si 1.78 2.62 0.00"]}}, "run_times": ["r²SCAN relaxation of the host alone in the dipole's cell, with a search for lower electronic states, in our DFT code (896 atoms): 516 s on 32 vCPUs (AMD EPYC).", "a search of a defect's sites and shapes, with the learned potential PET-MAD, 2 runs (896 atoms): 211 to 466 s each on 16 vCPUs (AMD EPYC, Intel Xeon).", "r²SCAN relaxation of the defect in the dipole's cell, with a search for lower electronic states, in our DFT code, 17 runs (896 atoms): 38 to 218 s each on one H100.", "relaxations with a learned potential, and not DFT, 7 runs (896 atoms): 9 to 15 s each on one shared H100.", "HSE06 single point of the defect in the dipole's cell, with a search for lower electronic states, in our DFT code, 3 runs (896 atoms): 64 to 94 s each on one H100.", "HSE06 single point of the host alone in the dipole's cell, with a search for lower electronic states, in our DFT code (896 atoms): 58 s on one H200.", "r²SCAN relaxation of carriers that the clean core traps, in the dipole's cell, with a search for lower electronic states, in our DFT code, 2 runs (896 atoms): 707 to 1,144 s each on 32 vCPUs (AMD EPYC).", "HSE06 single point of carriers that the clean core traps, in the dipole's cell, with a search for lower electronic states, in our DFT code (896 atoms): 91 s on one H200.", "dielectric-dependent r²SCAN hybrid single point of the defect in the dipole's cell, with a search for lower electronic states, in our DFT code (896 atoms): 91 s on one H100.", "dielectric-dependent r²SCAN hybrid single point of the host alone in the dipole's cell, with a search for lower electronic states, in our DFT code (896 atoms): 86 s on one H100.", "r²SCAN relaxation of the host alone in the perfect supercell, with a search for lower electronic states, in our DFT code (896 atoms): 455 s on 32 vCPUs (AMD EPYC).", "r²SCAN relaxation of the defect in the perfect supercell, with a search for lower electronic states, in our DFT code, 6 runs (896 atoms): 39 to 227 s each on one H100.", "HSE06 single point of the defect in the perfect supercell, with a search for lower electronic states, in our DFT code, 2 runs (896 atoms): 65 to 111 s each on one H100.", "HSE06 single point of the host alone in the perfect supercell, with a search for lower electronic states, in our DFT code (896 atoms): 61 s on one H200.", "dielectric-dependent r²SCAN hybrid single point of the defect in the perfect supercell, with a search for lower electronic states, in our DFT code (896 atoms): 91 s on one H100.", "dielectric-dependent r²SCAN hybrid single point of the host alone in the perfect supercell, with a search for lower electronic states, in our DFT code (896 atoms): 88 s on one H100."]}